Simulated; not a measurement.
{"material": "amorphous B₂Si₂O₇ on monolayer MoS₂", "family": "amorphous insulators on monolayer channels", "design": {"channel": "MoS2", "host": "B", "guest": "Si", "share": 0.5, "nitrogen": 0}, "what": "one periodic stack of amorphous B₂Si₂O₇ and monolayer MoS₂, with two interfaces", "formula": "Mo12B24H8O88S24Si24", "method": "A stack is periodic, with one perfect trigonal prismatic sheet of 12 formula units between the two faces of a film of the insulator. The film was melted and quenched alone by the learned potential PET-MAD, with every mass set to 25 u, and four hydrogens on each face, which extra anions balance (two H₂O in an oxide). Restraints kept it within 21 Å, the anions apart, and each hydrogen on an anion near its face. That potential, with D3's dispersion, laid the sheet on the film and set the stack's height. Then r²SCAN+rVV10 relaxed its atoms for up to about eight steps at Γ, and r²SCAN at one other k-point lined up the sheet and the film's middle by the potentials at their atoms. The insulator's edges are medians over 6 cells of the glass alone, which PET-MAD quenched and r²SCAN relaxed. They are from PBE0 with 1/ε∞ of exact exchange, in one snapshot of PET-MAD's zero-point and 300 K vibrations. The sheet is cut from the 2H crystal, as r²SCAN+rVV10 relaxes that. Its edges are the free sheet's in HSE06, each moved as spin–orbit coupling moves r²SCAN's. The code is our DFT code, but for the crystal, the spin–orbit shifts and the glass's ε∞, which are VASP's.", "check_against_measurements": {"summary": "This method failed its check, against 20 barriers for holes by photoemission on MoS₂ and WS₂ of one or more layers. A change of insulator was 1.31 eV off (root mean square), where 0.5 was allowed and predicting no change gives 1.28. The values were 1.0 eV off, and the worst, one each of TiO₂ and ZnO, 2.5 eV. Three changes of channel on silica were 0.95 eV off, against 0.57. Six conduction edges by internal photoemission were from 0.4 eV too low to 1.4 eV too high. These figures are from before hydrogen was tethered to the anions in the melt. The channel's gap, which the barrier for electrons subtracts, is unchecked, as are the density, the permittivity and the bonds.", "properties": {}}, "caveats": ["The barriers rest on the dipoles of the film's faces, which the potential and the assumed amount of hydrogen set, and the standard errors leave that out. The potential feels no long-range field, and nothing keeps a film unpolarised. So a stack's barriers are for the film's middle, between faces whose own can differ by 2 eV. An insulator that is grown on a sheet may meet it quite differently, and its screening of the sheet's gap isn't included.", "A stack has a gap if r²SCAN gives it over 0.3 eV at its one k-point. The others are averaged in, and the mean is unsound if they are the majority.", "By our own rule, a cell is partly crystallised if its cations' strongest Bragg peak is over half a perfect crystal's. Glassy ones have 0.15 to 0.4 of it, and some lie between.", "The hybrid's gaps of these glasses can miss those of real films by about 2 eV either way. Silica's is 9.9 eV against a measured 8.9 (Afanas'ev and Stesmans, 2000).", "The quick quench leaves defects in some films, such as molecules of water, or silicon with under four anions."], "against_photoemission": "This very pair wasn't compared. In the check's SiO₂ on monolayer MoS₂, the insulator's conduction edge over the channel's valence edge is 1.41 eV above one group's measured value. In the check's SiO₂ on multilayer MoS₂, the insulator's conduction edge over the channel's valence edge is 0.97 eV above one group's measured value. This design may miss by another amount.", "this_stack": {"electron_barrier_ev": 4.026, "hole_barrier_ev": 4.311, "r2scan_gap_at_one_k_point_ev": 2.126}, "mean_of_all_stacks": {"electron_barrier_ev": 3.358, "hole_barrier_ev": 4.98, "percent_with_a_gap": 100.0}, "partly_crystallised": false, "strongest_bragg_peak_of_the_cations": 0.229, "closest_pair_across_without_hydrogen": {"atoms": "S–O", "angstrom": 3.07}, "hydrogens_on_no_anion": 0, "oxygens_with_two_or_more_hydrogens": 0, "silicons_with_under_four_anions": 1, "quench_ps": 13.8, "structure_from_learned_potential": {"lattice_angstrom": [[11.0, 0.0, 0.0], [-5.5, 9.526, 0.0], [0.0, 0.0, 28.153]], "sites_fractional": [["Mo", 0.1584, 0.6593, 0.0495], ["S", 0.8255, 0.3272, 0.9941], ["S", 0.8253, 0.3267, 0.1046], ["Mo", 0.3255, 0.993, 0.0494], ["S", 0.9915, 0.6591, 0.9942], ["S", 0.991, 0.6599, 0.1045], ["Mo", 0.1586, 0.1601, 0.0491], ["S", 0.8247, 0.8264, 0.9939], ["S", 0.8243, 0.827, 0.1039], ["Mo", 0.3254, 0.4927, 0.0491], ["S", 0.9921, 0.1607, 0.9939], ["S", 0.9917, 0.1602, 0.1044], ["Mo", 0.492, 0.8263, 0.0494], ["S", 0.1587, 0.4932, 0.9941], ["S", 0.1587, 0.4919, 0.1041], ["Mo", 0.4921, 0.3267, 0.0495], ["S", 0.1581, 0.9919, 0.9945], ["S", 0.158, 0.9932, 0.1043], ["Mo", 0.6576, 0.6588, 0.0492], ["S", 0.326, 0.327, 0.994], ["S", 0.3253, 0.3267, 0.1045], ["Mo", 0.8247, 0.9938, 0.0491], ["S", 0.4914, 0.6594, 0.994], ["S", 0.4914, 0.6594, 0.1046], ["Mo", 0.6592, 0.1605, 0.0493], ["S", 0.3251, 0.8257, 0.9943], ["S", 0.3256, 0.8272, 0.1046], ["Mo", 0.8247, 0.4926, 0.0495], ["S", 0.4924, 0.1605, 0.9944], ["S", 0.4924, 0.1602, 0.1046], ["Mo", 0.991, 0.8258, 0.0492], ["S", 0.6587, 0.4928, 0.9944], ["S", 0.6581, 0.4928, 0.1046], ["Mo", 0.9915, 0.3265, 0.0492], ["S", 0.6582, 0.9937, 0.9939], ["S", 0.6586, 0.9942, 0.1045], ["O", 0.1346, 0.9396, 0.3994], ["O", 0.3113, 0.4234, 0.4096], ["Si", 0.2068, 0.8946, 0.4416], ["O", 0.8952, 0.9319, 0.7013], ["Si", 0.7995, 0.1144, 0.3604], ["O", 0.7158, 0.802, 0.7691], ["O", 0.4512, 0.3376, 0.673], ["O", 0.8073, 0.2829, 0.5327], ["O", 0.7169, 0.9446, 0.3553], ["B", 0.9289, 0.1914, 0.7469], ["O", 0.7118, 0.8625, 0.2169], ["O", 0.8888, 0.387, 0.8454], ["O", 0.1997, 0.1856, 0.3578], ["B", 0.2167, 0.4928, 0.309], ["Si", 0.1598, 0.8205, 0.628], ["O", 0.7048, 0.4505, 0.5359], ["B", 0.9191, 0.4422, 0.4234], ["O", 0.2189, 0.1656, 0.7009], ["O", 0.1943, 0.9815, 0.306], ["B", 0.5801, 0.1183, 0.2578], ["B", 0.6362, 0.0998, 0.4257], ["Si", 0.8342, 0.4372, 0.5142], ["O", 0.213, 0.6609, 0.731], ["O", 0.2508, 0.6954, 0.5208], ["O", 0.9056, 0.1763, 0.6993], ["O", 0.2858, 0.8216, 0.4143], ["O", 0.1426, 0.8148, 0.5712], ["Si", 0.1698, 0.0995, 0.6485], ["Si", 0.2253, 0.684, 0.6746], ["Si", 0.9879, 0.7756, 0.8201], ["B", 0.5946, 0.3276, 0.8674], ["O", 0.5359, 0.3662, 0.5958], ["O", 0.3903, 0.1115, 0.3703], ["O", 0.258, 0.0443, 0.8136], ["Si", 0.8944, 0.0496, 0.666], ["O", 0.1564, 0.6533, 0.1945], ["Si", 0.1966, 0.6787, 0.7866], ["Si", 0.0211, 0.3812, 0.8205], ["O", 0.1177, 0.4799, 0.3418], ["O", 0.9118, 0.4277, 0.2957], ["O", 0.1239, 0.9346, 0.6479], ["O", 0.6319, 0.4593, 0.8832], ["O", 0.4475, 0.0963, 0.2629], ["Si", 0.8766, 0.9264, 0.7578], ["O", 0.6381, 0.7049, 0.8733], ["O", 0.9114, 0.8369, 0.2141], ["Si", 0.4171, 0.1979, 0.4797], ["O", 0.2309, 0.5589, 0.2671], ["B", 0.732, 0.1579, 0.5093], ["O", 0.6636, 0.2608, 0.8831], ["O", 0.7241, 0.1725, 0.4614], ["O", 0.0448, 0.2724, 0.8543], ["O", 0.9786, 0.5602, 0.5364], ["O", 0.8445, 0.1906, 0.3092], ["O", 0.0661, 0.7032, 0.7951], ["B", 0.4272, 0.2951, 0.6271], ["O", 0.8321, 0.6557, 0.8342], ["O", 0.4974, 0.0591, 0.7917], ["Si", 0.4159, 0.1473, 0.7944], ["O", 0.6913, 0.2509, 0.267], ["O", 0.1987, 0.1236, 0.8952], ["B", 0.6513, 0.8564, 0.6169], ["O", 0.3363, 0.2852, 0.485], ["B", 0.9258, 0.1557, 0.8727], ["Si", 0.2837, 0.9717, 0.2619], ["O", 0.349, 0.3913, 0.739], ["O", 0.7474, 0.9767, 0.6387], ["O", 0.9195, 0.0335, 0.8846], ["O", 0.4316, 0.7564, 0.214], ["B", 0.4682, 0.2464, 0.3877], ["O", 0.0306, 0.1063, 0.6324], ["Si", 0.464, 0.521, 0.7649], ["O", 0.9053, 0.0794, 0.7756], ["O", 0.3105, 0.8455, 0.6515], ["O", 0.0697, 0.8565, 0.8684], ["O", 0.8049, 0.1605, 0.8804], ["O", 0.6782, 0.0302, 0.5301], ["B", 0.0057, 0.2669, 0.4308], ["Si", 0.2195, 0.0016, 0.869], ["B", 0.6188, 0.8876, 0.5331], ["O", 0.571, 0.522, 0.8019], ["Si", 0.3196, 0.3521, 0.3609], ["Si", 0.264, 0.3691, 0.4636], ["O", 0.3919, 0.6172, 0.578], ["O", 0.9196, 0.4782, 0.3768], ["B", 0.4242, 0.8751, 0.4046], ["Si", 0.2741, 0.6965, 0.2358], ["O", 0.6771, 0.6347, 0.2118], ["O", 0.0978, 0.2525, 0.4596], ["B", 0.9871, 0.4649, 0.338], ["O", 0.9753, 0.3194, 0.7673], ["O", 0.5128, 0.7899, 0.5048], ["O", 0.5177, 0.978, 0.4341], ["O", 0.4697, 0.3543, 0.3624], ["Si", 0.6721, 0.5923, 0.8491], ["O", 0.1601, 0.535, 0.8158], ["O", 0.2155, 0.987, 0.213], ["B", 0.4669, 0.9242, 0.7927], ["O", 0.5801, 0.9091, 0.7813], ["B", 0.8143, 0.2888, 0.2898], ["O", 0.5069, 0.2223, 0.5275], ["B", 0.5803, 0.3458, 0.5535], ["O", 0.539, 0.7564, 0.6426], ["B", 0.3592, 0.2696, 0.7128], ["B", 0.7673, 0.7758, 0.2142], ["O", 0.6081, 0.017, 0.2429], ["Si", 0.2237, 0.0512, 0.3578], ["O", 0.2976, 0.598, 0.6543], ["O", 0.9293, 0.1663, 0.397], ["B", 0.7876, 0.2722, 0.8697], ["B", 0.4111, 0.6572, 0.6241], ["O", 0.9777, 0.8836, 0.7841], ["O", 0.0762, 0.66, 0.6517], ["O", 0.3101, 0.0329, 0.4724], ["Si", 0.5774, 0.857, 0.2421], ["O", 0.2768, 0.8216, 0.2666], ["O", 0.4848, 0.2618, 0.8374], ["O", 0.3402, 0.8124, 0.8055], ["O", 0.0944, 0.7805, 0.4781], ["O", 0.8435, 0.4648, 0.4567], ["O", 0.3017, 0.4377, 0.3176], ["O", 0.2993, 0.187, 0.6117], ["O", 0.3315, 0.9736, 0.897], ["O", 0.3157, 0.5098, 0.4941], ["Si", 0.369, 0.6515, 0.5241], ["O", 0.5205, 0.2628, 0.4329], ["O", 0.6616, 0.8364, 0.5698], ["O", 0.4269, 0.2216, 0.7457], ["O", 0.6819, 0.1503, 0.3805], ["B", 0.5805, 0.857, 0.3405], ["O", 0.4698, 0.6676, 0.7611], ["Si", 0.1142, 0.7111, 0.5265], ["O", 0.5576, 0.7989, 0.2962], ["O", 0.9994, 0.3857, 0.4376], ["O", 0.4637, 0.823, 0.3671], ["B", 0.5902, 0.7961, 0.7708], ["H", 0.9434, 0.771, 0.2088], ["H", 0.7188, 0.576, 0.2111], ["H", 0.0965, 0.5543, 0.1895], ["H", 0.1231, 0.9765, 0.2151], ["H", 0.2209, 0.2051, 0.8762], ["H", 0.4108, 0.0505, 0.9124], ["H", 0.0123, 0.0437, 0.8875], ["H", 0.715, 0.7979, 0.8804]]}, "structure_after_r2scan": {"lattice_angstrom": [[11.0, 0.0, 0.0], [-5.5, 9.526, 0.0], [0.0, 0.0, 28.153]], "sites_fractional": [["Mo", 0.1461, 0.6474, 0.048], ["S", 0.8127, 0.3136, 0.9925], ["S", 0.8119, 0.3124, 0.1036], ["Mo", 0.3119, 0.9796, 0.0479], ["S", 0.9788, 0.6462, 0.9925], ["S", 0.9791, 0.6471, 0.1036], ["Mo", 0.1456, 0.1467, 0.0479], ["S", 0.8118, 0.8128, 0.9921], ["S", 0.8116, 0.8133, 0.1029], ["Mo", 0.3131, 0.48, 0.0479], ["S", 0.9796, 0.1474, 0.9925], ["S", 0.9785, 0.1458, 0.1034], ["Mo", 0.4791, 0.8132, 0.0477], ["S", 0.1458, 0.4801, 0.9926], ["S", 0.1457, 0.4792, 0.1028], ["Mo", 0.4791, 0.3134, 0.0483], ["S", 0.1447, 0.9791, 0.9928], ["S", 0.1447, 0.9794, 0.1032], ["Mo", 0.6453, 0.6463, 0.0479], ["S", 0.3131, 0.3136, 0.9926], ["S", 0.3122, 0.3131, 0.1036], ["Mo", 0.8122, 0.98, 0.0476], ["S", 0.4789, 0.6462, 0.9922], ["S", 0.4792, 0.6468, 0.1034], ["Mo", 0.6459, 0.1463, 0.0478], ["S", 0.3121, 0.813, 0.9923], ["S", 0.3136, 0.8147, 0.1031], ["Mo", 0.8125, 0.4798, 0.0483], ["S", 0.4791, 0.1471, 0.9928], ["S", 0.4789, 0.1459, 0.1035], ["Mo", 0.9783, 0.8128, 0.0478], ["S", 0.6461, 0.4796, 0.9931], ["S", 0.6458, 0.4802, 0.1037], ["Mo", 0.9785, 0.3127, 0.048], ["S", 0.6456, 0.9799, 0.9921], ["S", 0.6457, 0.9796, 0.1033], ["O", 0.1553, 0.9383, 0.3975], ["O", 0.3244, 0.4233, 0.4117], ["Si", 0.2223, 0.8921, 0.4408], ["O", 0.9029, 0.9455, 0.7014], ["Si", 0.8224, 0.122, 0.3625], ["O", 0.7009, 0.8117, 0.7627], ["O", 0.4488, 0.3413, 0.671], ["O", 0.807, 0.2896, 0.5343], ["O", 0.7401, 0.9521, 0.3589], ["B", 0.9231, 0.2015, 0.7452], ["O", 0.7368, 0.8577, 0.2196], ["O", 0.8643, 0.3888, 0.8424], ["O", 0.2215, 0.187, 0.3595], ["B", 0.2399, 0.4984, 0.3112], ["Si", 0.164, 0.8268, 0.6262], ["O", 0.7003, 0.4524, 0.532], ["B", 0.9341, 0.4483, 0.4242], ["O", 0.2136, 0.1716, 0.6968], ["O", 0.2225, 0.99, 0.3047], ["B", 0.6066, 0.1202, 0.2563], ["B", 0.6584, 0.1033, 0.4276], ["Si", 0.834, 0.4415, 0.5136], ["O", 0.1998, 0.6666, 0.7323], ["O", 0.2394, 0.669, 0.5195], ["O", 0.9144, 0.1907, 0.6971], ["O", 0.3059, 0.8211, 0.4158], ["O", 0.1607, 0.8187, 0.5691], ["Si", 0.1672, 0.106, 0.6444], ["Si", 0.2192, 0.6892, 0.6762], ["Si", 0.9723, 0.7802, 0.8216], ["B", 0.5737, 0.3363, 0.8663], ["O", 0.5365, 0.3737, 0.5939], ["O", 0.413, 0.1149, 0.371], ["O", 0.2406, 0.0515, 0.8128], ["Si", 0.8966, 0.0587, 0.6655], ["O", 0.1817, 0.6557, 0.1958], ["Si", 0.1798, 0.6841, 0.7878], ["Si", 0.0004, 0.3856, 0.82], ["O", 0.1394, 0.4861, 0.3433], ["O", 0.9332, 0.4311, 0.2971], ["O", 0.1254, 0.9421, 0.6423], ["O", 0.6053, 0.4662, 0.8828], ["O", 0.4732, 0.0971, 0.2606], ["Si", 0.8645, 0.9345, 0.7569], ["O", 0.6222, 0.7164, 0.8677], ["O", 0.9195, 0.806, 0.2127], ["Si", 0.4282, 0.1927, 0.4811], ["O", 0.2594, 0.5664, 0.2697], ["B", 0.739, 0.1616, 0.5123], ["O", 0.6437, 0.2713, 0.8825], ["O", 0.7482, 0.1694, 0.4638], ["O", 0.021, 0.2757, 0.8541], ["O", 0.973, 0.5677, 0.5375], ["O", 0.8645, 0.1942, 0.3109], ["O", 0.0504, 0.7119, 0.7938], ["B", 0.4261, 0.3024, 0.6248], ["O", 0.8196, 0.6575, 0.8373], ["O", 0.4799, 0.0616, 0.7941], ["Si", 0.3995, 0.151, 0.7937], ["O", 0.716, 0.2539, 0.266], ["O", 0.1754, 0.1273, 0.8943], ["B", 0.6477, 0.8619, 0.6206], ["O", 0.347, 0.2795, 0.485], ["B", 0.9004, 0.1584, 0.8715], ["Si", 0.3085, 0.975, 0.2603], ["O", 0.3456, 0.3963, 0.7363], ["O", 0.7429, 0.982, 0.6425], ["O", 0.8949, 0.0364, 0.8836], ["O", 0.4579, 0.7593, 0.2159], ["B", 0.4876, 0.2476, 0.3902], ["O", 0.0251, 0.1082, 0.6287], ["Si", 0.4566, 0.5273, 0.7626], ["O", 0.8899, 0.087, 0.774], ["O", 0.3093, 0.851, 0.6535], ["O", 0.0582, 0.8617, 0.869], ["O", 0.7789, 0.1631, 0.8782], ["O", 0.674, 0.0365, 0.5353], ["B", 0.0236, 0.2768, 0.4336], ["Si", 0.2043, 0.0104, 0.8686], ["B", 0.6157, 0.8938, 0.5375], ["O", 0.5681, 0.5332, 0.7986], ["Si", 0.3389, 0.3541, 0.3634], ["Si", 0.2807, 0.3712, 0.4659], ["O", 0.3899, 0.6192, 0.5816], ["O", 0.9404, 0.4861, 0.3776], ["B", 0.4451, 0.8783, 0.4061], ["Si", 0.2995, 0.6999, 0.2367], ["O", 0.6758, 0.6212, 0.22], ["O", 0.1129, 0.2622, 0.464], ["B", 0.0089, 0.4709, 0.3392], ["O", 0.9653, 0.3283, 0.766], ["O", 0.5087, 0.7973, 0.5094], ["O", 0.5366, 0.9841, 0.4351], ["O", 0.4896, 0.3581, 0.3666], ["Si", 0.6578, 0.6002, 0.8482], ["O", 0.139, 0.5403, 0.8173], ["O", 0.241, 0.9897, 0.2113], ["B", 0.4502, 0.9269, 0.7953], ["O", 0.5628, 0.9109, 0.7837], ["B", 0.8368, 0.2926, 0.2904], ["O", 0.5127, 0.2172, 0.5301], ["B", 0.5811, 0.3473, 0.5527], ["O", 0.5339, 0.7631, 0.6461], ["B", 0.354, 0.2732, 0.7101], ["B", 0.7779, 0.759, 0.2174], ["O", 0.6375, 0.0204, 0.2423], ["Si", 0.2473, 0.0539, 0.3572], ["O", 0.2925, 0.603, 0.6571], ["O", 0.9537, 0.1782, 0.3987], ["B", 0.7635, 0.276, 0.8677], ["B", 0.4071, 0.6619, 0.6274], ["O", 0.9557, 0.8882, 0.7876], ["O", 0.0747, 0.6673, 0.6502], ["O", 0.3218, 0.0283, 0.473], ["Si", 0.6042, 0.8595, 0.2436], ["O", 0.2978, 0.8237, 0.2669], ["O", 0.4671, 0.2712, 0.835], ["O", 0.3229, 0.8153, 0.8078], ["O", 0.1052, 0.7777, 0.4762], ["O", 0.8505, 0.4653, 0.456], ["O", 0.3221, 0.4399, 0.3201], ["O", 0.2976, 0.1975, 0.6083], ["O", 0.3216, 0.9886, 0.8953], ["O", 0.3437, 0.5121, 0.4972], ["Si", 0.3724, 0.6487, 0.5266], ["O", 0.5369, 0.259, 0.4358], ["O", 0.6598, 0.8412, 0.5735], ["O", 0.4145, 0.2193, 0.7434], ["O", 0.7052, 0.1584, 0.383], ["B", 0.6052, 0.8638, 0.3429], ["O", 0.4554, 0.6707, 0.7603], ["Si", 0.1182, 0.7079, 0.5256], ["O", 0.5848, 0.8083, 0.2985], ["O", 0.0142, 0.3938, 0.4403], ["O", 0.4864, 0.8262, 0.3691], ["B", 0.5744, 0.8011, 0.7696], ["H", 0.9407, 0.7314, 0.2091], ["H", 0.7058, 0.5529, 0.2216], ["H", 0.1602, 0.5758, 0.1759], ["H", 0.1411, 0.955, 0.2105], ["H", 0.2029, 0.2136, 0.8776], ["H", 0.3951, 0.0619, 0.914], ["H", 0.9885, 0.0485, 0.8866], ["H", 0.6955, 0.8064, 0.8792]]}, "definitions": "The barrier for holes is the channel's valence edge less the insulator's, and that for electrons is the insulator's conduction edge less the channel's. By our own rule, the glass's valence edge passes over one filled level for every 20 anions, which in oxides usually puts it 0.2 to 0.7 eV under the highest, and with nitrogen can put it further. Its conduction edge passes over up to as many empty levels that are spread over fewer than ten atoms.", "run_times": ["r²SCAN and HSE06 on the channel in our DFT code, 2 runs (3 to 12 atoms): 8 to 30 s each on 16 vCPUs (AMD EPYC, Intel Xeon).", "melt, quench and vibrations of the glass with PET-MAD, 6 runs (121 atoms): 1,122 to 1,188 s each on 4 vCPUs (Intel Xeon).", "r²SCAN relaxation of the glass in our DFT code, 6 runs (121 atoms): 136 to 361 s each on 16 vCPUs (AMD EPYC, Intel Xeon).", "levels of the glass in our DFT code, once with HSE06 and twice with dielectric-dependent PBE0, 6 runs (121 atoms): 180 to 384 s each on 16 vCPUs (AMD EPYC, Intel Xeon).", "melt and quench of the film with PET-MAD, 16 runs (144 atoms): 897 to 1,609 s each on 4 vCPUs (AMD EPYC, Intel Xeon).", "relaxation of the sheet on the film with PET-MAD and D3, 16 runs (180 atoms): 294 to 1,223 s each on 4 vCPUs (AMD EPYC, Intel Xeon).", "r²SCAN+rVV10 relaxation of the stack in our DFT code, 16 runs (180 atoms): 64 to 187 s each on 16 vCPUs (AMD EPYC, Intel Xeon)."]}